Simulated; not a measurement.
{"formula": "TlSc(SO4)2", "space_group": "C2/m", "property": "refractive index and optical absorption", "method": {"name": "r²SCAN by independent particles, moved to HSE06's gap, without excitons, local fields, phonons or spin–orbit coupling", "program": "dft", "known_error": "In our tests on 54 crystals with direct gaps over 1.2 eV, it missed the refractive index measured below the gap by 3% on average, while Abbe numbers were about a quarter too high, and absorption near the edge was often only half the measured."}, "notes": ["If p, d or f levels of Tl form a band edge, spin–orbit coupling mixes them, which can brighten a weak or forbidden transition, though not one that parity forbids.", "The onsets share the error of HSE06's gap. In our tests on 19 crystals other than halides to which it gave over 6 eV, HSE06 missed the measured gap, mostly an edge of absorption, by 0.65 eV on average, and was usually too narrow.", "Coordinates of k are in the reciprocal axes of the conventional cell.", "The remaining notes are on the crystal's structure and ground state.", "The gap in r²SCAN is typically 20 to 30% too narrow, by our tests."], "structure": {"cell": {"a": 8.592, "b": 5.308, "c": 8.243, "beta": 94.19}, "sites": [["Tl", "2a", 0, 0, 0], ["Sc", "2c", 0, 0, 0.5], ["S", "4i", 0.3654, 0, 0.7047], ["O", "4i", 0.2317, 0, 0.5808], ["O", "4i", 0.3176, 0, 0.8697], ["O", "8j", 0.0378, 0.2733, 0.3234]], "relaxed_in": "r²SCAN", "starting_structure": "a guess, made by putting other elements into another crystal's structure, and relaxing or resizing it with learned potentials"}, "values": {"refractive_index_at_long_wavelengths": 1.66, "electronic_permittivity": 2.77, "refractive_index_at_589_nm": 1.68, "refractive_index_at_589_nm_by_polarisation": {"along b": 1.68, "at 17° from a": 1.68, "at 21° from c": 1.7}, "birefringence_at_long_wavelengths": 0.017, "birefringence_at_589_nm": 0.018, "abbe_number": 50, "onset_of_direct_absorption_at_1_per_μm_eV": 6.58, "onset_above_band_gap_eV": 0.23, "onset_of_direct_absorption_at_10_per_μm_eV": 6.72, "direct_absorption_at_589_nm_per_μm": 0, "efficiency_of_an_ideal_solar_cell_0.5_μm_thick_by_direct_absorption_percent": 0.0}, "ground_state": {"method": "r²SCAN", "program": "dft", "energy_above_hull_meV_per_atom": 0, "magnetic_order": "none"}, "notes_on_the_results": {"notes": ["Every transition is moved up by 1.41 eV, which makes the least direct gap 6.46 eV, as in HSE06. The band gap in HSE06 is 6.35 eV, and without phonons nothing is absorbed between the two.", "The transition across r²SCAN's least direct gap, at the zone-boundary point k = (0, 0, 0.5), is forbidden or nearly so: its Kane energy 2|p|²/m is under 0.01 eV. The first transition at that point whose mean Kane energy is 1 eV or more lies 0.49 eV higher.", "The polarisations' onsets lie close together: their spread, from where one reaches 1 per μm to where all do, is 0.07 eV.", "Up to 13 eV, the mean ε₂, smoothed by 0.1 eV, has peaks of 2.3 at 7.2 eV, 4.0 at 9.1 eV, 3.4 at 9.8 eV and 3.0 at 12.3 eV."]}, "run_times": {"this_property": ["HSE06 single point with band energies (12 atoms, 30 k-points, bands at 6 k-points): 12 s on 16 vCPUs (Intel Xeon).", "r²SCAN single point with independent-particle optics (12 atoms, 96 k-points, 48-point k-mesh for the optics, 87 bands, k·p interpolation between the k-points): 71 s on 4 vCPUs (Intel Xeon).", "r²SCAN single point with independent-particle optics (12 atoms, 96 k-points, 1 k-point for the optics, 30 empty bands): 22 s on 4 vCPUs (Intel Xeon).", "Together these used 9.4 vCPU-minutes."]}}